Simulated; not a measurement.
{"material": "amorphous Si₀.₇Hf₀.₃O₂ on Si", "family": "amorphous insulators on silicon, germanium and other cubic channels", "design": {"channel": "Si", "host": "Si", "guest": "Hf", "share": 0.3, "nitrogen": 0}, "what": "one periodic stack of amorphous Si₀.₇Hf₀.₃O₂ and Si(001), with two interfaces", "formula": "Hf12O96Si116", "method": "A stack is periodic, with two abrupt interfaces on Si(001), and has no native oxide, interlayer, hydrogen or fixed charge. The insulator has just enough extra anions to take the electrons of the faces' cut bonds. The insulator was melted and quenched between the faces by the learned potential PET-MAD, with every mass set to 25 u, under restraints that keep the channel whole, its back bonds free of anions, the anions apart and the film unpolarised. Then r²SCAN relaxed it for up to about eight steps at one k-point, with the channel's inner planes held, and lined up the two sides by the potentials at their atoms. The insulator's edges are medians over 6 cells of the glass alone, which PET-MAD quenched and r²SCAN relaxed. They are from PBE0 with 1/ε∞ of exact exchange, in one snapshot of PET-MAD's zero-point and 300 K vibrations. The channel's edges are HSE06's at r²SCAN's lattice, with the valence edge raised as spin–orbit coupling raises r²SCAN's. The code is our DFT code, but for the channel's lattice and spin–orbit shift and the glass's ε∞, which are VASP's.", "check_against_measurements": {"summary": "This method failed its check, against internal photoemission from one group on 12 channels and photoemission from seven groups on silicon. Between channels, a change in the insulator's conduction edge over the channel's valence edge was 0.68 eV off (root mean square), where 0.5 was allowed and predicting no change gives 0.70. A change of insulator was 0.69 eV off for electrons, against 0.64, and 0.87 for holes, against 0.92. Without silica, both were about twice as far off as predicting no change. Against internal photoemission, the conduction edges of insulators other than silica lay 0.5 eV too low on silicon, on average, and 0.5 eV too high on germanium. Barriers for holes were 0.7 eV too high on average, and Al₂O₃'s and HfO₂'s on silicon 0.9 to 2.3 eV too high. Nine of the alloy channels weren't compared, SiGe among them. The channel's gap, which the barrier for electrons subtracts, is unchecked, as are the density, the permittivity and the bonds.", "properties": {}}, "caveats": ["The potential feels no long-range field, and it sets where the ions near the interface end up, and so the interface's dipole. Melting eight pairs again in r²SCAN moved their mean barriers by up to 0.7 eV, and the standard errors leave that out.", "A stack has a gap if r²SCAN gives it over 0.3 eV at its one k-point. The others are averaged in, and the mean is unsound if they are the majority.", "By our own rule, a cell is partly crystallised if its cations' strongest Bragg peak is over half a perfect crystal's. Glassy ones have 0.15 to 0.4 of it, and some lie between.", "The hybrid's gaps of these glasses can miss those of real films by about 2 eV either way. Silica's is 9.9 eV against a measured 8.9 (Afanas'ev and Stesmans, 2000)."], "against_photoemission": "This very pair wasn't compared. In the check's Si₀.₆Hf₀.₄O₂ on Si, the insulator's conduction edge over the channel's valence edge is 0.28 eV above one group's measured value, and the barrier for holes is 1.22 eV above one group's measured value. This design may miss by another amount.", "this_stack": {"electron_barrier_ev": 3.691, "hole_barrier_ev": 3.637, "r2scan_gap_at_one_k_point_ev": 0.341}, "mean_of_all_stacks": {"electron_barrier_ev": 2.41, "hole_barrier_ev": 4.919, "percent_with_a_gap": 90.0}, "partly_crystallised": false, "strongest_bragg_peak_of_the_cations": 0.243, "mean_atom_of_the_channel_faces": {"bonds_to_insulator_anions": 1.875, "bonds_to_insulator_cations": 0.0, "bonds_along_the_face": 0.125, "share_with_under_four_bonds": 0.062}, "largest_force_left_ev_angstrom": 0.133, "quench_ps": 13.8, "structure_from_learned_potential": {"lattice_angstrom": [[10.88, 0.0, 0.0], [0.0, 10.88, 0.0], [0.0, 0.0, 31.549]], "sites_fractional": [["Si", 0.9866, 0.9673, 0.4333], ["Si", 0.2604, 0.2701, 0.4301], ["Si", 0.0451, 0.4979, 0.4599], ["Si", 0.2063, 0.7285, 0.4333], ["Si", 0.5587, 0.0638, 0.4306], ["Si", 0.7176, 0.2205, 0.4251], ["Si", 0.4731, 0.4666, 0.4294], ["Si", 0.7694, 0.7738, 0.4353], ["Si", 0.1122, 0.3881, 0.3923], ["Si", 0.3767, 0.1236, 0.3911], ["Si", 0.1171, 0.8666, 0.385], ["Si", 0.3645, 0.6234, 0.3925], ["Si", 0.6177, 0.3702, 0.3844], ["Si", 0.8805, 0.1206, 0.3905], ["Si", 0.6275, 0.8829, 0.3914], ["Si", 0.8644, 0.63, 0.3882], ["Si", 0.0005, 0.2522, 0.3473], ["Si", 0.2507, 0.9976, 0.3467], ["Si", 0.9927, 0.7433, 0.3436], ["Si", 0.2448, 0.5009, 0.3464], ["Si", 0.4935, 0.2447, 0.3433], ["Si", 0.7532, 0.9999, 0.3454], ["Si", 0.4969, 0.7514, 0.349], ["Si", 0.748, 0.4996, 0.3454], ["Si", 0.125, 0.125, 0.3017], ["Si", 0.375, 0.375, 0.3017], ["Si", 0.125, 0.625, 0.3017], ["Si", 0.375, 0.875, 0.3017], ["Si", 0.625, 0.125, 0.3017], ["Si", 0.875, 0.375, 0.3017], ["Si", 0.625, 0.625, 0.3017], ["Si", 0.875, 0.875, 0.3017], ["Si", 0.0, 0.0, 0.2586], ["Si", 0.25, 0.25, 0.2586], ["Si", 0.0, 0.5, 0.2586], ["Si", 0.25, 0.75, 0.2586], ["Si", 0.5, 0.0, 0.2586], ["Si", 0.75, 0.25, 0.2586], ["Si", 0.5, 0.5, 0.2586], ["Si", 0.75, 0.75, 0.2586], ["Si", 0.125, 0.375, 0.2155], ["Si", 0.375, 0.125, 0.2155], ["Si", 0.125, 0.875, 0.2155], ["Si", 0.375, 0.625, 0.2155], ["Si", 0.625, 0.375, 0.2155], ["Si", 0.875, 0.125, 0.2155], ["Si", 0.625, 0.875, 0.2155], ["Si", 0.875, 0.625, 0.2155], ["Si", 0.0, 0.25, 0.1724], ["Si", 0.25, 0.0, 0.1724], ["Si", 0.0, 0.75, 0.1724], ["Si", 0.25, 0.5, 0.1724], ["Si", 0.5, 0.25, 0.1724], ["Si", 0.75, 0.0, 0.1724], ["Si", 0.5, 0.75, 0.1724], ["Si", 0.75, 0.5, 0.1724], ["Si", 0.125, 0.125, 0.1293], ["Si", 0.375, 0.375, 0.1293], ["Si", 0.125, 0.625, 0.1293], ["Si", 0.375, 0.875, 0.1293], ["Si", 0.625, 0.125, 0.1293], ["Si", 0.875, 0.375, 0.1293], ["Si", 0.625, 0.625, 0.1293], ["Si", 0.875, 0.875, 0.1293], ["Si", 0.0015, 0.9971, 0.0855], ["Si", 0.2512, 0.2487, 0.0848], ["Si", 0.0072, 0.4961, 0.086], ["Si", 0.2518, 0.7446, 0.0864], ["Si", 0.5022, 0.9998, 0.0864], ["Si", 0.7505, 0.2523, 0.0898], ["Si", 0.4997, 0.5, 0.0869], ["Si", 0.7534, 0.7519, 0.0851], ["Si", 0.1274, 0.3706, 0.0399], ["Si", 0.3822, 0.1278, 0.0424], ["Si", 0.1339, 0.8747, 0.0425], ["Si", 0.3759, 0.6189, 0.0425], ["Si", 0.6372, 0.3845, 0.0473], ["Si", 0.8722, 0.1294, 0.0478], ["Si", 0.63, 0.8788, 0.0423], ["Si", 0.886, 0.6275, 0.0436], ["Si", 0.9638, 0.2719, 0.0034], ["Si", 0.2793, 0.979, 0.001], ["Si", 0.0457, 0.7134, 0.0045], ["Si", 0.2457, 0.5033, 0.9965], ["Si", 0.5364, 0.2417, 0.0061], ["Si", 0.7351, 0.0321, 0.0023], ["Si", 0.4827, 0.768, 0.0041], ["Si", 0.7724, 0.494, 0.0016], ["Si", 0.8138, 0.916, 0.916], ["Si", 0.2513, 0.6522, 0.628], ["O", 0.1427, 0.9519, 0.7769], ["O", 0.6145, 0.1939, 0.7529], ["O", 0.4882, 0.0779, 0.5612], ["O", 0.2215, 0.0279, 0.9586], ["Si", 0.9477, 0.2202, 0.691], ["Si", 0.7532, 0.2258, 0.7655], ["O", 0.1713, 0.3329, 0.6256], ["Hf", 0.1458, 0.5289, 0.9004], ["Hf", 0.279, 0.0731, 0.899], ["O", 0.6118, 0.6259, 0.8879], ["Si", 0.2717, 0.2577, 0.5972], ["Hf", 0.8262, 0.3537, 0.5212], ["O", 0.277, 0.0104, 0.5205], ["O", 0.9456, 0.1243, 0.6521], ["O", 0.9107, 0.7242, 0.7412], ["O", 0.6988, 0.9653, 0.5374], ["O", 0.4325, 0.0093, 0.7729], ["Si", 0.6526, 0.6742, 0.933], ["O", 0.9621, 0.662, 0.6375], ["O", 0.9147, 0.3458, 0.6665], ["Si", 0.1204, 0.058, 0.8116], ["Si", 0.6135, 0.0827, 0.5287], ["Hf", 0.0148, 0.7533, 0.5849], ["O", 0.4146, 0.2926, 0.6062], ["O", 0.295, 0.445, 0.9493], ["O", 0.5472, 0.5129, 0.4696], ["Si", 0.2834, 0.7857, 0.8701], ["O", 0.7555, 0.2654, 0.4721], ["Si", 0.1684, 0.2615, 0.7494], ["Si", 0.8653, 0.1093, 0.851], ["O", 0.9405, 0.42, 0.8231], ["O", 0.5327, 0.6995, 0.9622], ["O", 0.1432, 0.4406, 0.4934], ["O", 0.2475, 0.8176, 0.4721], ["O", 0.0129, 0.6405, 0.8865], ["O", 0.8645, 0.3801, 0.9914], ["O", 0.1479, 0.6053, 0.5933], ["Si", 0.0166, 0.2491, 0.9142], ["O", 0.3346, 0.7551, 0.82], ["Si", 0.1744, 0.9142, 0.503], ["O", 0.7909, 0.1609, 0.8106], ["O", 0.5057, 0.1367, 0.6697], ["O", 0.4953, 0.56, 0.82], ["O", 0.3723, 0.3634, 0.4443], ["Si", 0.7987, 0.4579, 0.8112], ["Hf", 0.3076, 0.8901, 0.765], ["O", 0.9911, 0.0407, 0.8369], ["O", 0.9949, 0.2705, 0.5248], ["O", 0.7533, 0.5118, 0.6578], ["O", 0.1086, 0.1909, 0.7891], ["Hf", 0.4585, 0.1347, 0.7289], ["O", 0.281, 0.6578, 0.8956], ["O", 0.4815, 0.7528, 0.7625], ["O", 0.3813, 0.8716, 0.9923], ["Hf", 0.0556, 0.4767, 0.6377], ["O", 0.7329, 0.7804, 0.6478], ["O", 0.07, 0.9881, 0.4756], ["O", 0.662, 0.9916, 0.6272], ["O", 0.6025, 0.8989, 0.7096], ["O", 0.9177, 0.7918, 0.8266], ["O", 0.1343, 0.4037, 0.764], ["O", 0.2101, 0.7956, 0.6388], ["O", 0.8299, 0.9521, 0.6889], ["Si", 0.3497, 0.0139, 0.565], ["O", 0.0426, 0.3926, 0.9237], ["O", 0.7014, 0.2946, 0.628], ["O", 0.3787, 0.2203, 0.9141], ["O", 0.781, 0.0099, 0.878], ["Si", 0.8423, 0.7353, 0.7863], ["O", 0.7301, 0.5694, 0.9595], ["O", 0.1712, 0.4452, 0.8469], ["O", 0.3114, 0.24, 0.7405], ["Hf", 0.8352, 0.6493, 0.6862], ["O", 0.9272, 0.9093, 0.6111], ["O", 0.3529, 0.8976, 0.8924], ["O", 0.2354, 0.2848, 0.5482], ["O", 0.5487, 0.0665, 0.4826], ["O", 0.0691, 0.9399, 0.68], ["Si", 0.6212, 0.7827, 0.7435], ["O", 0.9906, 0.1919, 0.9619], ["Si", 0.1982, 0.8714, 0.6834], ["Si", 0.9441, 0.9781, 0.6567], ["Hf", 0.5632, 0.1892, 0.6142], ["Hf", 0.7416, 0.8512, 0.5834], ["O", 0.9036, 0.426, 0.595], ["Si", 0.8052, 0.3958, 0.633], ["Si", 0.0764, 0.4656, 0.8083], ["O", 0.4341, 0.6659, 0.528], ["O", 0.1418, 0.8303, 0.8613], ["Si", 0.4095, 0.6459, 0.7912], ["O", 0.7164, 0.8201, 0.7814], ["O", 0.6742, 0.2043, 0.5491], ["O", 0.859, 0.7364, 0.557], ["O", 0.8114, 0.9876, 0.9614], ["O", 0.478, 0.4299, 0.891], ["O", 0.1393, 0.6102, 0.9814], ["O", 0.8976, 0.219, 0.8846], ["Si", 0.1346, 0.2991, 0.5116], ["O", 0.9479, 0.8589, 0.9077], ["O", 0.6308, 0.1349, 0.989], ["Si", 0.4123, 0.3556, 0.9284], ["O", 0.0755, 0.6052, 0.7918], ["O", 0.3181, 0.5756, 0.7612], ["O", 0.7044, 0.7247, 0.4772], ["O", 0.0953, 0.6379, 0.4509], ["O", 0.9105, 0.4769, 0.4796], ["O", 0.7217, 0.802, 0.9251], ["Si", 0.6964, 0.9128, 0.6695], ["Si", 0.5703, 0.5082, 0.8605], ["O", 0.6928, 0.4321, 0.8478], ["O", 0.8753, 0.8743, 0.4475], ["O", 0.385, 0.8738, 0.5782], ["O", 0.1874, 0.2176, 0.4713], ["O", 0.6746, 0.666, 0.7201], ["O", 0.7923, 0.602, 0.8026], ["O", 0.1969, 0.7697, 0.7223], ["O", 0.0865, 0.2326, 0.7081], ["O", 0.4997, 0.342, 0.9698], ["O", 0.2771, 0.1005, 0.599], ["O", 0.7624, 0.3741, 0.7712], ["O", 0.3898, 0.6565, 0.6111], ["O", 0.1324, 0.1787, 0.8964], ["O", 0.1156, 0.8437, 0.5424], ["Hf", 0.1471, 0.594, 0.733], ["O", 0.8534, 0.1898, 0.729], ["Si", 0.445, 0.7378, 0.5719], ["O", 0.7079, 0.4813, 0.5396], ["Si", 0.0038, 0.7793, 0.8677], ["O", 0.5968, 0.7389, 0.5739], ["O", 0.2206, 0.5638, 0.6679], ["Hf", 0.6128, 0.614, 0.5153], ["O", 0.0052, 0.5299, 0.6989], ["O", 0.2469, 0.0558, 0.8378], ["O", 0.3077, 0.9555, 0.7026]]}, "structure_after_r2scan": {"lattice_angstrom": [[10.88, 0.0, 0.0], [0.0, 10.88, 0.0], [0.0, 0.0, 31.549]], "sites_fractional": [["Si", 0.9913, 0.968, 0.4322], ["Si", 0.2649, 0.2729, 0.4285], ["Si", 0.0468, 0.4979, 0.4573], ["Si", 0.2091, 0.7287, 0.4303], ["Si", 0.5633, 0.0656, 0.4302], ["Si", 0.7212, 0.2206, 0.4252], ["Si", 0.4726, 0.4728, 0.4259], ["Si", 0.7706, 0.7775, 0.4355], ["Si", 0.1126, 0.3873, 0.3902], ["Si", 0.3796, 0.1226, 0.3904], ["Si", 0.1199, 0.8694, 0.3839], ["Si", 0.3643, 0.6255, 0.3899], ["Si", 0.6206, 0.3702, 0.3849], ["Si", 0.8832, 0.1213, 0.3909], ["Si", 0.6276, 0.8832, 0.3902], ["Si", 0.8618, 0.6328, 0.3876], ["Si", 0.0002, 0.2509, 0.3467], ["Si", 0.2521, 0.9994, 0.3457], ["Si", 0.9947, 0.7445, 0.3435], ["Si", 0.245, 0.5009, 0.3453], ["Si", 0.4959, 0.2461, 0.3432], ["Si", 0.7554, 0.0011, 0.3454], ["Si", 0.498, 0.7516, 0.3478], ["Si", 0.748, 0.4979, 0.3451], ["Si", 0.125, 0.125, 0.3017], ["Si", 0.375, 0.375, 0.3017], ["Si", 0.125, 0.625, 0.3017], ["Si", 0.375, 0.875, 0.3017], ["Si", 0.625, 0.125, 0.3017], ["Si", 0.875, 0.375, 0.3017], ["Si", 0.625, 0.625, 0.3017], ["Si", 0.875, 0.875, 0.3017], ["Si", 0.0, 0.0, 0.2586], ["Si", 0.25, 0.25, 0.2586], ["Si", 0.0, 0.5, 0.2586], ["Si", 0.25, 0.75, 0.2586], ["Si", 0.5, 0.0, 0.2586], ["Si", 0.75, 0.25, 0.2586], ["Si", 0.5, 0.5, 0.2586], ["Si", 0.75, 0.75, 0.2586], ["Si", 0.125, 0.375, 0.2155], ["Si", 0.375, 0.125, 0.2155], ["Si", 0.125, 0.875, 0.2155], ["Si", 0.375, 0.625, 0.2155], ["Si", 0.625, 0.375, 0.2155], ["Si", 0.875, 0.125, 0.2155], ["Si", 0.625, 0.875, 0.2155], ["Si", 0.875, 0.625, 0.2155], ["Si", 0.0, 0.25, 0.1724], ["Si", 0.25, 0.0, 0.1724], ["Si", 0.0, 0.75, 0.1724], ["Si", 0.25, 0.5, 0.1724], ["Si", 0.5, 0.25, 0.1724], ["Si", 0.75, 0.0, 0.1724], ["Si", 0.5, 0.75, 0.1724], ["Si", 0.75, 0.5, 0.1724], ["Si", 0.125, 0.125, 0.1293], ["Si", 0.375, 0.375, 0.1293], ["Si", 0.125, 0.625, 0.1293], ["Si", 0.375, 0.875, 0.1293], ["Si", 0.625, 0.125, 0.1293], ["Si", 0.875, 0.375, 0.1293], ["Si", 0.625, 0.625, 0.1293], ["Si", 0.875, 0.875, 0.1293], ["Si", 0.0004, 0.9973, 0.0852], ["Si", 0.251, 0.2477, 0.0847], ["Si", 0.009, 0.494, 0.0857], ["Si", 0.2513, 0.7436, 0.0856], ["Si", 0.5033, 0.9985, 0.0863], ["Si", 0.7503, 0.2521, 0.0888], ["Si", 0.5002, 0.4995, 0.0863], ["Si", 0.7522, 0.752, 0.0852], ["Si", 0.1247, 0.3654, 0.0386], ["Si", 0.3816, 0.1255, 0.0427], ["Si", 0.1339, 0.8781, 0.0409], ["Si", 0.3757, 0.6184, 0.0412], ["Si", 0.6336, 0.3816, 0.0453], ["Si", 0.8701, 0.1267, 0.0462], ["Si", 0.6289, 0.877, 0.0412], ["Si", 0.8802, 0.622, 0.0439], ["Si", 0.9614, 0.267, 0.0007], ["Si", 0.2829, 0.9801, 0.999], ["Si", 0.0493, 0.7045, 0.0099], ["Si", 0.2427, 0.5009, 0.9964], ["Si", 0.5324, 0.2371, 0.0046], ["Si", 0.7313, 0.031, 0.0005], ["Si", 0.4807, 0.7681, 0.0024], ["Si", 0.7717, 0.4879, 0.9999], ["Si", 0.8088, 0.9154, 0.9138], ["Si", 0.2684, 0.6645, 0.6346], ["O", 0.1241, 0.9783, 0.7681], ["O", 0.6113, 0.188, 0.7449], ["O", 0.4954, 0.0746, 0.5604], ["O", 0.2279, 0.0375, 0.9569], ["Si", 0.953, 0.2285, 0.6896], ["Si", 0.7445, 0.2262, 0.7613], ["O", 0.1845, 0.3396, 0.6248], ["Hf", 0.1359, 0.5258, 0.9016], ["Hf", 0.2676, 0.0717, 0.8957], ["O", 0.6114, 0.624, 0.8868], ["Si", 0.2801, 0.2629, 0.595], ["Hf", 0.8262, 0.3548, 0.5224], ["O", 0.2859, 0.0062, 0.5187], ["O", 0.9562, 0.1256, 0.6529], ["O", 0.9158, 0.7196, 0.74], ["O", 0.7118, 0.9735, 0.5369], ["O", 0.4366, 0.0157, 0.7773], ["Si", 0.6521, 0.6712, 0.9322], ["O", 0.9635, 0.6426, 0.6333], ["O", 0.9304, 0.35, 0.6602], ["Si", 0.1024, 0.0661, 0.808], ["Si", 0.6208, 0.0875, 0.5285], ["Hf", 0.0253, 0.7591, 0.5866], ["O", 0.4239, 0.2946, 0.6029], ["O", 0.2869, 0.4437, 0.9484], ["O", 0.5388, 0.5359, 0.4647], ["Si", 0.2751, 0.7804, 0.8703], ["O", 0.7567, 0.2599, 0.4723], ["Si", 0.1684, 0.271, 0.7514], ["Si", 0.8485, 0.107, 0.8477], ["O", 0.9318, 0.4147, 0.8208], ["O", 0.5321, 0.6993, 0.9607], ["O", 0.1482, 0.4441, 0.4902], ["O", 0.252, 0.8137, 0.4701], ["O", 0.0024, 0.6379, 0.8879], ["O", 0.8632, 0.3757, 0.9874], ["O", 0.1687, 0.6202, 0.5985], ["Si", 0.0048, 0.2394, 0.9109], ["O", 0.3356, 0.7592, 0.821], ["Si", 0.1818, 0.9105, 0.5018], ["O", 0.7768, 0.1595, 0.8068], ["O", 0.4894, 0.1253, 0.6668], ["O", 0.4918, 0.5624, 0.8195], ["O", 0.3749, 0.3676, 0.4415], ["Si", 0.7901, 0.4545, 0.8093], ["Hf", 0.2955, 0.9141, 0.777], ["O", 0.9741, 0.0411, 0.8318], ["O", 0.9993, 0.2732, 0.5203], ["O", 0.7587, 0.5051, 0.6538], ["O", 0.1078, 0.208, 0.7931], ["Hf", 0.4473, 0.1261, 0.7272], ["O", 0.2728, 0.6533, 0.8956], ["O", 0.4832, 0.7508, 0.7617], ["O", 0.3825, 0.8726, 0.9878], ["Hf", 0.0772, 0.4863, 0.6425], ["O", 0.7453, 0.7807, 0.6468], ["O", 0.0767, 0.9847, 0.4744], ["O", 0.6689, 0.9907, 0.6267], ["O", 0.6025, 0.8933, 0.707], ["O", 0.9098, 0.7875, 0.8259], ["O", 0.1333, 0.4136, 0.7647], ["O", 0.2299, 0.8052, 0.6477], ["O", 0.8325, 0.9554, 0.6896], ["Si", 0.3551, 0.0146, 0.564], ["O", 0.0368, 0.3815, 0.92], ["O", 0.7051, 0.2772, 0.6363], ["O", 0.359, 0.2261, 0.9065], ["O", 0.7691, 0.0045, 0.8749], ["Si", 0.841, 0.7312, 0.7844], ["O", 0.7287, 0.5651, 0.9581], ["O", 0.1629, 0.4436, 0.8481], ["O", 0.3098, 0.2423, 0.7423], ["Hf", 0.8345, 0.6416, 0.6839], ["O", 0.9397, 0.9091, 0.614], ["O", 0.3396, 0.8968, 0.8917], ["O", 0.2395, 0.2923, 0.5465], ["O", 0.5563, 0.067, 0.4821], ["O", 0.0738, 0.9392, 0.6833], ["Si", 0.6196, 0.7784, 0.7412], ["O", 0.9856, 0.1848, 0.9591], ["Si", 0.2068, 0.8826, 0.6914], ["Si", 0.9512, 0.9802, 0.6596], ["Hf", 0.5653, 0.1836, 0.6155], ["Hf", 0.7512, 0.8565, 0.5823], ["O", 0.8717, 0.3954, 0.5852], ["Si", 0.805, 0.3832, 0.6303], ["Si", 0.0689, 0.4647, 0.8095], ["O", 0.4301, 0.6631, 0.5334], ["O", 0.1346, 0.8198, 0.8573], ["Si", 0.4078, 0.651, 0.7908], ["O", 0.7177, 0.8171, 0.7779], ["O", 0.6767, 0.2106, 0.5494], ["O", 0.8731, 0.745, 0.5568], ["O", 0.8051, 0.9887, 0.9587], ["O", 0.4724, 0.4314, 0.8904], ["O", 0.1342, 0.6082, 0.9809], ["O", 0.8829, 0.2146, 0.882], ["Si", 0.139, 0.3032, 0.5095], ["O", 0.9456, 0.8643, 0.9049], ["O", 0.6262, 0.1318, 0.9861], ["Si", 0.4017, 0.3538, 0.9259], ["O", 0.0665, 0.6075, 0.7961], ["O", 0.3103, 0.5799, 0.7634], ["O", 0.704, 0.7343, 0.4777], ["O", 0.0959, 0.6372, 0.4453], ["O", 0.912, 0.4794, 0.4761], ["O", 0.7236, 0.7971, 0.9235], ["Si", 0.7022, 0.9114, 0.6691], ["Si", 0.5653, 0.508, 0.8598], ["O", 0.6856, 0.4298, 0.8461], ["O", 0.8791, 0.8756, 0.4458], ["O", 0.3846, 0.8754, 0.5796], ["O", 0.1946, 0.2201, 0.4697], ["O", 0.6757, 0.6628, 0.717], ["O", 0.7876, 0.598, 0.7994], ["O", 0.2043, 0.7827, 0.7306], ["O", 0.0883, 0.2437, 0.7095], ["O", 0.4868, 0.3274, 0.9666], ["O", 0.281, 0.1059, 0.596], ["O", 0.749, 0.3741, 0.769], ["O", 0.408, 0.667, 0.6182], ["O", 0.1136, 0.1612, 0.89], ["O", 0.1235, 0.8404, 0.5415], ["Hf", 0.1393, 0.6101, 0.7382], ["O", 0.8529, 0.2022, 0.7261], ["Si", 0.4512, 0.7416, 0.5755], ["O", 0.7009, 0.4854, 0.5323], ["Si", 0.996, 0.7743, 0.8669], ["O", 0.6027, 0.7508, 0.5722], ["O", 0.2286, 0.5721, 0.6732], ["Hf", 0.6056, 0.6204, 0.5137], ["O", 0.0106, 0.532, 0.7005], ["O", 0.2338, 0.0332, 0.8319], ["O", 0.3107, 0.9733, 0.7102]]}, "definitions": "The barrier for holes is the channel's valence edge less the insulator's, and that for electrons is the insulator's conduction edge less the channel's. By our own rule, the glass's valence edge passes over one filled level for every 20 anions, which in oxides usually puts it 0.2 to 0.7 eV under the highest, and with nitrogen can put it further. Its conduction edge passes over up to as many empty levels that are spread over fewer than ten atoms.", "run_times": ["r²SCAN and HSE06 on the channel's crystal in our DFT code (8 atoms): 26 s on 16 vCPUs (Intel Xeon).", "melt, quench and vibrations of the glass with PET-MAD, 6 runs (111 atoms): 2,100 to 2,562 s each on 4 vCPUs (AMD EPYC).", "r²SCAN relaxation of the glass in our DFT code, 6 runs (111 atoms): 136 to 384 s each on 16 vCPUs (AMD EPYC, Intel Xeon).", "levels of the glass in our DFT code, once with HSE06 and twice with dielectric-dependent PBE0, 6 runs (111 atoms): 381 to 595 s each on 16 vCPUs (AMD EPYC, Intel Xeon).", "melt and quench of the insulator on the channel with PET-MAD, 10 runs (224 atoms): 524 to 1,527 s each on 16 vCPUs (AMD EPYC, Intel Xeon).", "r²SCAN relaxation of the stack in our DFT code, 10 runs (224 atoms): 107 to 235 s each on 16 vCPUs (AMD EPYC, Intel Xeon)."]}